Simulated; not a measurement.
{"formula": "RbBiClF3", "space_group": "C2/m", "property": "relaxed structure and formation energy", "method": {"name": "r²SCAN", "program": "dft", "known_error": "On oxides and halides in our tests, it missed measured formation enthalpies by 0.07 eV per atom and volumes by 1% on average. Its competing phases and elements may have used any of our builds. Put on one zero, their energies agreed within 0.13 meV per atom in nine of ten, but about one magnetic run in fifty ended in another state."}, "notes": ["The values with spin–orbit coupling rest on a further run, with no atom moved. All the others leave it out. In our tests on four compounds of Pb, formation energies lay 0.12 eV per atom below measured enthalpies on average without the coupling, and 0.03 below with it.", "The hull is built from a list of measured and predicted phases of these elements, in the same method. Most of those were relaxed by a learned potential and then loosely by DFT, which in a few left the potential's cell as it was.", "Without spin–orbit coupling, which lowers free atoms of Tl, Pb, Bi and Po, the cohesive energy is too high.", "A label such as F1 counts that element's sites, in the structure's order.", "The formation energy is relative to bcc Rb, rhombohedral Bi, Cl₂ molecules and F₂ molecules.", "Our list of phases has no other structure of this formula, so none was compared.", "Without spin–orbit coupling, the gap in r²SCAN of a compound of Pb, Bi or Po can be far wider than the real one, as it is in PbTe and Bi₂Te₃.", "With spin–orbit coupling a gap in r²SCAN is usually too narrow, so it needn't be nearer the real one than the gap without."], "structure": {"cell": {"a": 14.648, "b": 4.313, "c": 9.204, "beta": 103.71}, "sites": [["Rb", "4i", 0.1153, 0, 0.4069], ["Bi", "4i", 0.3541, 0, 0.1923], ["Cl", "4i", 0.1534, 0, 0.0673], ["F", "4i", 0.1303, 0, 0.7266], ["F", "4i", 0.3083, 0, 0.393], ["F", "4i", 0.4957, 0, 0.3178]], "relaxed_in": "r²SCAN", "before_relaxation": {"source": "a calculated one from the Alexandria database", "space_group": "P-1", "cell": {"a": 4.313, "b": 7.958, "c": 9.254, "alpha": 105.85, "beta": 93.76, "gamma": 103.4}, "sites": [["Rb", "2i", 0.0909, 0.2347, 0.3861], ["Bi", "2i", 0.3389, 0.7055, 0.1999], ["Cl", "2i", 0.1969, 0.3142, 0.0518], ["F", "2i", 0.1327, 0.2512, 0.7093], ["F", "2i", 0.3217, 0.6186, 0.4017], ["F", "2i", 0.4769, 0.9947, 0.3006]]}}, "values": {"formation_energy_eV_per_atom": -2.46, "energy_above_hull_meV_per_atom": 37, "cohesive_energy_eV_per_atom": 3.62, "band_gap_eV": 4.62, "gap_is_direct": false, "least_direct_gap_eV": 4.86, "density_g_per_cm3": 4.55, "volume_Å3_per_atom": 23.53, "magnetic_order": "none", "formation_energy_with_spin_orbit_eV_per_atom": -2.371, "band_gap_with_spin_orbit_eV": 4.0, "least_direct_gap_with_spin_orbit_eV": 4.06, "dimensions_of_bonding": 3, "is_polar": false, "nearest_neighbours_Å": {"Bi–F": 2.11, "Rb–F": 2.78, "Bi–Cl": 2.89}, "neighbours": {"Rb": "6 F at 2.78 to 2.90 Å and 1 Cl at 3.30 Å [1 more F at 3.52 Å]", "Bi": "4 F (1 at 2.11, 1 at 2.12 and 2 at 2.28 Å) and 3 Cl (1 at 2.89 and 2 at 3.20 Å)", "Cl": "3 Bi (1 at 2.89 and 2 at 3.20 Å) and 1 Rb at 3.30 Å", "F1": "2 Bi at 2.28 Å (143° apart) and 1 Rb at 2.90 Å", "F2": "1 Bi at 2.11 Å and 3 Rb (1 at 2.86 and 2 at 2.88 Å)", "F3": "1 Bi at 2.12 Å and 2 Rb at 2.78 Å"}, "lowest_mixture_of_other_formulas": [{"formula": "RbBi3F10", "space_group": "Fm-3m", "share_of_atoms": 0.7, "formation_energy_eV_per_atom": -2.698, "structure_is_from": "the Materials Project"}, {"formula": "Rb3BiCl6", "space_group": "P2_1/c", "share_of_atoms": 0.167, "formation_energy_eV_per_atom": -1.875, "structure_is_by_analogy": true}, {"formula": "RbCl", "space_group": "Fm-3m", "share_of_atoms": 0.133, "formation_energy_eV_per_atom": -2.225, "structure_is_from": "the Materials Project"}], "energy_above_that_mixture_meV_per_atom": 37}, "notes_on_the_results": {"notes": ["DFT reaches this structure both by itself and after a learned potential has taken the relaxation's first steps. No distortion of lower symmetry was looked for, except any that an order of spins or orbitals brings, so the crystal may be unstable against one.", "The crystal's relaxation began in space group P-1 with 12 atoms in the primitive cell, and ended within 0.03 Å of the higher symmetry of space group C2/m.", "Through its 3 Cl and 4 F, Bi shares edges with 4 Bi. That count leaves out Rb.", "No moments survive from a start with parallel spins.", "The band gap is indirect, from a point near k = (0, 0.33, 0.42) to the zone-boundary point k = (1, 0, −0.5). The least direct gap lies at the zone-boundary point k = (1, 0, −0.5). Here k is in the reciprocal axes of the conventional cell."]}, "run_times": {"relaxation_and_ground_state": ["The learned potential PET-MAD, first guess at the structure, which DFT may not use (12 atoms): 18 s on 4 vCPUs (AMD EPYC).", "r²SCAN single point, 3 runs (12 atoms): from 11 s (24 k-points) to 21 s (36 k-points, spin-polarised) on 4 vCPUs (Intel Xeon), summing to 53 s.", "r²SCAN relaxation, 5 runs (12 atoms): from 8 s (36 k-points, 2 steps) to 23 s (36 k-points, 10 steps) on 16 vCPUs (Intel Xeon), summing to 72 s.", "r²SCAN single point with band energies (12 atoms, 36 k-points, bands at 131 k-points): 9 s on 16 vCPUs (Intel Xeon).", "r²SCAN single point with band energies (12 atoms, 36 k-points, bands at 38 k-points): 24 s on 4 vCPUs (Intel Xeon).", "r²SCAN+SOC single point with band energies, 2 runs (12 atoms, 24 k-points): 16 s (with a search for the band edges over many further k-points) and 18 s (bands at 16 k-points) on 16 vCPUs (Intel Xeon).", "Together these used 37 vCPU-minutes."]}}